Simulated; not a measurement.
{"material": "amorphous Si₈₄Ba₁₆ oxide", "nominal_atomic_percent": {"Ba": 5.63, "O": 64.79, "Si": 29.58}, "how_its_cells_were_made": "The learned potential PET-MAD-S 1.6 cooled 6 melts of about 100 atoms (starting temperature 4100 to 4500 K) at 89 to 99 K/ps, with its pressure corrected to DFT's, to 45% of their starting temperature, and then to 300 K in a few ps. VASP, in r²SCAN+rVV10 without spin, then relaxed each glass's atoms and volume at 0 K. Springs kept the hot anions from pairing. So fast a quench leaves more disorder than a real glass has, and the composition may really crystallise or unmix.", "cell": "Number 6 of 6. One cell's values scatter about the glass's.", "atoms_in_the_cell": {"Ba": 6, "O": 64, "Si": 29}, "structure": {"method": "A learned potential's quench, last relaxed in r²SCAN+rVV10 by our DFT code.", "cubic_cell_side_angstrom": 11.501, "positions_angstrom": {"Ba": [[10.98, 10.77, 3.47], [1.86, 3.38, 0.04], [7.29, 7.91, 10.58], [7.07, 8.87, 3.67], [4.14, 6.07, 5.02], [5.72, 4.02, 0.52]], "O": [[7.2, 9.72, 1.12], [0.93, 1.76, 4.66], [9.63, 8.52, 3.59], [4.18, 6.13, 7.42], [4.97, 3.93, 2.95], [11.25, 0.95, 6.83], [6.12, 0.69, 1.6], [10.74, 6.15, 4.43], [8.28, 9.18, 6.37], [1.35, 6.65, 0.09], [4.68, 3.12, 7.41], [9.11, 3.05, 4.55], [6.71, 6.78, 5.2], [5.48, 4.75, 9.33], [3.2, 3.36, 9.6], [9.44, 8.53, 8.72], [2.04, 8.53, 6.62], [10.89, 8.62, 6.56], [1.21, 0.72, 9.98], [0.52, 8.05, 8.8], [8.32, 0.49, 0.25], [8.83, 11.44, 7.35], [8.9, 11.15, 4.66], [9.05, 2.47, 7.17], [3.82, 0.34, 9.67], [0.71, 8.27, 3.95], [10.54, 7.79, 10.98], [5.18, 7.33, 9.73], [2.34, 6.82, 2.49], [9.01, 6.77, 6.71], [4.13, 1.28, 3.2], [2.34, 3.2, 2.88], [6.57, 10.87, 5.77], [7.79, 4.58, 6.26], [1.86, 9.45, 2.05], [9.14, 3.05, 11.5], [3.47, 8.54, 4.11], [1.76, 11.06, 5.83], [3.58, 8.13, 0.64], [10.5, 4.37, 6.33], [6.79, 6.47, 7.9], [5.64, 2.21, 9.7], [7.96, 5.53, 0.09], [9.47, 1.75, 2.28], [10.65, 5.19, 0.16], [4.54, 0.96, 5.99], [2.29, 1.93, 6.94], [10.98, 7.02, 1.95], [9.03, 4.37, 2.2], [0.7, 6.33, 6.71], [11.29, 3.41, 3.01], [10.83, 0.94, 0.2], [1.21, 4.47, 4.96], [3.58, 5.37, 0.6], [5.87, 0.07, 8.13], [4.03, 10.74, 1.38], [4.18, 10.05, 6.71], [3.62, 3.16, 5.03], [10.94, 10.23, 10.08], [2.1, 10.45, 8.32], [2.29, 10.1, 10.98], [6.17, 11.19, 10.65], [3.89, 1.89, 0.69], [10.2, 1.15, 9.19]], "Si": [[9.39, 1.59, 0.65], [2.58, 10.03, 6.83], [11.15, 0.33, 10.21], [4.64, 3.4, 9.01], [3.9, 2.89, 3.42], [2.41, 11.13, 9.74], [2.99, 9.63, 0.87], [5.4, 0.61, 9.58], [4.48, 0.8, 1.67], [2.2, 8.29, 3.23], [1.11, 3.22, 3.92], [5.29, 11.23, 6.67], [10.82, 7.49, 3.49], [9.15, 4.62, 0.56], [1.2, 1.07, 6.12], [8.2, 10.78, 6.01], [9.68, 3.18, 3.07], [9.84, 1.15, 7.61], [9.07, 3.65, 6.07], [7.48, 6.18, 6.46], [9.38, 8.27, 7.08], [0.7, 7.86, 7.18], [5.25, 6.25, 8.57], [6.94, 11.19, 0.6], [10.79, 8.67, 9.64], [0.01, 5.38, 5.61], [2.81, 6.69, 0.91], [3.79, 2.31, 6.39], [11.28, 6.67, 0.43]]}}, "density": {"method": "The volume that VASP's r²SCAN+rVV10 gave after the learned potential's quench.", "known_error": "It was 4% from the measured density (root mean square) in 45 oxide glasses and dense films.", "g_per_cm3": 2.91}, "thermal_conductivity": {"method": "Calculated by the harmonic theory of Allen and Feldman, in r²SCAN+rVV10 without spin, by our plane-wave PAW DFT code. That relaxed the cell's atoms again at its volume, to 0.003 eV/Å, and found its force constants by perturbation theory, at 500 eV and Γ. They were interpolated to 4×4×4 wavevectors, with the long-ranged forces of the Born charges. A mode's diffusivity sums its couplings to the others by the heat flux, and we gave that sum's delta function a Gaussian's standard deviation of 1.4 meV, which is four spacings of the lower half of the modes. The modes have Bose–Einstein statistics, and the structure is frozen at every temperature. Anharmonicity, the long free paths of sound waves, any electrons' heat and a film's interfaces are left out.", "known_error": "It usually reads low, and it failed its check on films. For about 55 bulk oxide glasses at room temperature, it gave a median 0.8 of the measured value, and 0.65 to 1.1 for eight in ten. About a quarter of those were measured as diffusivities, which we multiplied by our own heat capacities. For 19 oxide and nitride films the median was 0.8 too, but that range was 0.5 to 1.6, and it predicted the changes between one laboratory's films no better than assuming none. In–Zn and In–Ga–Zn oxides read 0.45 to 0.75, and no oxide of Hf or Zr could be checked. Other temperatures are nearly unchecked, and the cold values can be much lower still, as Si₃N₄'s was at 100 K.", "at_300_k_w_per_m_k": 0.669, "along_x_y_and_z_at_300_k_w_per_m_k": [0.617, 0.711, 0.677], "by_temperature_w_per_m_k": {"100 K": 0.347, "150 K": 0.469, "200 K": 0.556, "250 K": 0.62, "300 K": 0.669, "400 K": 0.737, "500 K": 0.781, "600 K": 0.81}}, "dielectric_response": {"method": "Perturbation theory in r²SCAN+rVV10 by our DFT code, on a shifted 2×2×2 mesh, with the ions' part from the harmonic modes at Γ. One soft mode can dominate that part in a cell.", "known_error": "These weren't themselves checked against measurements. In 356 oxide cells both constants were a median 2% above those of a method in VASP, whose static constant erred by about 25% against measured oxides. That one was 1.6 to 1.8 times too high for five of nine films with much La or Zr, and only 0.4 to 0.6 of the four highest measured constants, those of Nb₂O₅, SrTa₂O₆, LaLuO₃ and a bismuth borate.", "electronic_dielectric_constant": 2.36, "static_dielectric_constant": 5.96, "mean_born_charges_e": {"Ba": 2.55, "O": -1.68, "Si": 3.18}}, "run_times": ["r²SCAN+rVV10 relaxation, perturbation theory with a field and Allen–Feldman sums in our DFT code (99 atoms): 439 s on 16 vCPUs (AMD EPYC)."]}